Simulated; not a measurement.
{"formula": "Ti4C2AsTe", "space_group": "P-6m2", "property": "relaxed structure and formation energy", "method": {"name": "r²SCAN", "program": "dft", "known_error": "On compounds other than oxides and halides in our tests, it missed measured formation enthalpies by 0.06 eV per atom and volumes by 1.6% on average. Its competing phases and elements may have used any of our builds. Put on one zero, their energies agreed within 0.13 meV per atom in nine of ten, but about one magnetic run in fifty ended in another state."}, "notes": ["A learned potential took the relaxation's first steps, and DFT finished it. No distortion of lower symmetry was looked for, except any that an order of spins or orbitals brings, so the crystal may be unstable against one.", "The values with spin–orbit coupling rest on a further run, with no atom moved. All the others leave it out.", "The hull is built from a list of measured and predicted phases of these elements, in the same method. Most of those were relaxed by a learned potential and then loosely by DFT, which in a few left the potential's cell as it was.", "In our tests the cohesive energies of 22 transition metals missed by 0.4 eV per atom on average, and a compound carries its elements' errors in proportion.", "The states at the Fermi level are averaged over about 0.1 eV.", "A label such as Ti1 counts that element's sites, in the structure's order.", "Our list of phases has no other structure of this formula, so none was compared."], "structure": {"cell": {"a": 3.284, "c": 12.135}, "sites": [["Ti", "2g", 0, 0, 0.329], ["Ti", "2h", "1/3", "2/3", 0.1481], ["C", "2i", "2/3", "1/3", 0.2406], ["As", "1a", 0, 0, 0], ["Te", "1d", "1/3", "2/3", 0.5]], "relaxed_in": "r²SCAN", "before_relaxation": {"source": "a calculated one from the Open Quantum Materials Database", "space_group": "P-6m2", "cell": {"a": 3.277, "c": 12.23}, "sites": [["Ti", "2g", 0, 0, 0.3286], ["Ti", "2h", "1/3", "2/3", 0.1497], ["C", "2i", "2/3", "1/3", 0.2408], ["As", "1a", 0, 0, 0], ["Te", "1d", "1/3", "2/3", 0.5]]}}, "values": {"formation_energy_eV_per_atom": -0.911, "energy_above_hull_meV_per_atom": 84, "cohesive_energy_eV_per_atom": 5.8, "band_gap_eV": 0.0, "states_at_fermi_level_per_eV_per_atom": 0.43, "unenhanced_sommerfeld_coefficient_mJ_per_K2_per_mol_of_atoms": 1.01, "density_g_per_cm3": 6.12, "volume_Å3_per_atom": 14.17, "magnetic_order": "none", "formation_energy_with_spin_orbit_eV_per_atom": -0.909, "band_gap_with_spin_orbit_eV": 0.0, "states_at_fermi_level_with_spin_orbit_per_eV_per_atom": 0.43, "dimensions_of_bonding": 3, "is_polar": false, "nearest_neighbours_Å": {"Ti–C": 2.18, "Ti–As": 2.61, "Ti–Te": 2.81}, "neighbours": {"Ti1": "3 C at 2.18 Å, 3 Te at 2.81 Å and 9 Ti (3 at 2.90 and 6 at 3.28 Å) [TiC₃Te₃ octahedron, angles 71 to 98°]", "Ti2": "3 C at 2.20 Å, 3 As at 2.61 Å and 9 Ti (3 at 2.90 and 6 at 3.28 Å) [TiC₃As₃ octahedron, angles 78 to 96°]", "C": "6 Ti (3 at 2.18 and 3 at 2.20 Å)", "As": "6 Ti at 2.61 Å", "Te": "6 Ti at 2.81 Å and 6 Te at 3.28 Å"}, "lowest_mixture_of_other_formulas": [{"formula": "Ti6C4As", "space_group": "Cmcm", "share_of_atoms": 0.458, "formation_energy_eV_per_atom": -1.027, "structure_is_from": "Alexandria"}, {"formula": "Ti3AsTe3", "space_group": "P6_3/m", "share_of_atoms": 0.292, "formation_energy_eV_per_atom": -0.929, "structure_is_by_analogy": true}, {"formula": "Ti3C2As", "space_group": "P6_3/mmc", "share_of_atoms": 0.25, "formation_energy_eV_per_atom": -1.012, "structure_is_from": "OQMD"}], "energy_above_that_mixture_meV_per_atom": 84}, "notes_on_the_results": {"notes": ["Through its 3 C and 3 Te, Ti1 shares a face with 1 Ti, edges with 9 Ti, and corners with 9 Ti (Ti–C/Te–Ti 141 to 179°). Through its 3 C and 3 As, Ti2 shares a face with 1 Ti, edges with 9 Ti, and corners with 9 Ti (Ti–C/As–Ti 137 to 179°).", "The formation energy is relative to ω-Ti (lower in r²SCAN than its usual form), graphite, black As (not its usual form) and trigonal Te.", "No lower state came from starting with parallel spins."]}, "run_times": {"relaxation_and_ground_state": ["The learned potential PET-MAD, first guess at the structure, which DFT may not use (8 atoms): 13 s on 4 vCPUs (AMD EPYC).", "r²SCAN single point, 5 runs (8 atoms): from 7 s (363 k-points, light settings) to 15 s (900 k-points) on 4 vCPUs (AMD EPYC), summing to 57 s.", "r²SCAN relaxation (8 atoms, 363 k-points, 6 steps): 18 s on 4 vCPUs (AMD EPYC).", "r²SCAN relaxation (8 atoms, 900 k-points, 5 steps): 14 s on 16 vCPUs (AMD EPYC).", "r²SCAN single point with band energies (8 atoms, 576 k-points, bands at 184 k-points): 24 s on 4 vCPUs (AMD EPYC).", "r²SCAN single point with density of states (8 atoms, 243 k-points, 1,944-point k-mesh for the density of states): 13 s on 4 vCPUs (AMD EPYC).", "r²SCAN+SOC single point with density of states (8 atoms, 243 k-points, 1,944-point k-mesh for the density of states): 18 s on 16 vCPUs (AMD EPYC).", "Together these used 17 vCPU-minutes."]}}